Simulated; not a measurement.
{"formula": "La2O2Te", "space_group": "I4/mmm", "property": "Seebeck coefficient against doping and temperature", "of": {"carriers": "holes"}, "method": {"name": "Boltzmann equation at a constant relaxation time, on HSE06's bands with spin–orbit coupling, as our own script fitted them to its levels and r²SCAN's", "program": "The DFT code and BoltzTraP2 26.3.1"}, "notes": ["BoltzTraP2 interpolated the bands from 339 k-points that symmetry leaves distinct, and misses further points near the edges by about 1 meV.", "Each mass is that of one parabolic band with as many holes and the same conductivity or Seebeck coefficient.", "The values without an axis are for grains of all orientations side by side.", "While one sign of carrier conducts, the coefficient depends on how the relaxation time changes with energy, and not on its length. The second set of values has scattering in proportion to the density of states, which in doped crystals missed measurements by more, nearly always falling short, and sometimes had the wrong sign.", "Doping only moves the Fermi level in the static crystal's bands, which is crude at 10²¹ per cm³. Phonon drag and polarons are left out, and whether the crystal can be so doped or so heated isn't calculated.", "The remaining notes are on the crystal's structure and ground state.", "The gap in r²SCAN is typically 20 to 30% too narrow, by our tests.", "With spin–orbit coupling a gap in r²SCAN is usually too narrow, so it needn't be nearer the real one than the gap without."], "caution": "Some of these results are doubtful; see the notes after them.", "structure": {"cell": {"a": 4.131, "c": 13.159}, "sites": [["La", "4e", 0, 0, 0.3409], ["O", "4d", 0, 0.5, 0.25], ["Te", "2a", 0, 0, 0]], "relaxed_in": "r²SCAN", "starting_structure": "a measured one from the Crystallography Open Database"}, "values": {"net_doping_per_cm3": [1e+18, 1e+19, 1e+20, 1e+21], "seebeck_coefficient_microvolt_per_K": {"300 K": [481, 291, 166, 90], "600 K": [672, 476, 295, 140], "900 K": [745, 547, 353, 170]}, "seebeck_coefficient_with_scattering_by_density_of_states_microvolt_per_K": {"300 K": [389, 198, 44, 49], "600 K": [518, 322, 147, 87], "900 K": [619, 422, 237, 129]}, "seebeck_coefficient_by_axis_microvolt_per_K": {"a": {"300 K": [481, 291, 165, 91], "600 K": [672, 476, 296, 142], "900 K": [747, 549, 355, 172]}, "c": {"300 K": [481, 293, 178, 71], "600 K": [659, 463, 279, 100], "900 K": [708, 510, 314, 117]}}, "conductivity_over_relaxation_time_1e18_per_ohm_m_s": {"300 K": [0.052, 0.51, 4.6, 42], "600 K": [0.045, 0.45, 4.3, 40], "900 K": [0.041, 0.41, 4.1, 38]}, "conductivity_over_relaxation_time_by_axis_1e18_per_ohm_m_s": {"a": {"300 K": [0.075, 0.73, 6.6, 60], "600 K": [0.064, 0.64, 6.2, 58], "900 K": [0.059, 0.59, 5.8, 56]}, "c": {"300 K": [0.0076, 0.074, 0.67, 6.8], "600 K": [0.0065, 0.065, 0.63, 5.4], "900 K": [0.0053, 0.053, 0.52, 4.3]}}, "fermi_level_below_the_valence_band_top_eV": {"300 K": [-0.07, -0.01, 0.08, 0.2], "600 K": [-0.23, -0.11, 0.02, 0.18], "900 K": [-0.42, -0.24, -0.06, 0.16]}, "conductivity_mass_in_electron_masses": {"300 K": [0.54, 0.55, 0.61, 0.67], "600 K": [0.63, 0.63, 0.65, 0.7], "900 K": [0.69, 0.69, 0.69, 0.73]}, "seebeck_mass_in_electron_masses": {"300 K": [0.91, 0.95, 1.5, 3.2], "600 K": [2.0, 2.0, 2.3, 2.8], "900 K": [2.3, 2.4, 2.4, 2.5]}, "highest_power_factor_over_relaxation_time_1e10_W_per_m_K2_s": {"300 K": 36, "600 K": 80, "900 K": 110}, "doping_at_that_power_factor_per_cm3": {"300 K": 8e+20, "600 K": 9e+20, "900 K": 1e+21}, "seebeck_coefficient_at_that_power_factor_microvolt_per_K": {"300 K": 104, "600 K": 146, "900 K": 170}, "gap_of_these_bands_eV": 2.58}, "ground_state": {"method": "r²SCAN", "program": "dft", "energy_above_hull_meV_per_atom": 0, "magnetic_order": "none"}, "notes_on_the_results": {"notes": ["The bands are r²SCAN's, corrected by a fit to HSE06's own levels at 77 k-points. Near the edges the fit misses a point that is left out of it by about 9 meV, on average.", "The bands have a gap of 2.58 eV, against a gap of 2.28 eV in r²SCAN with spin–orbit coupling. HSE06 places f bands only roughly, so these results would be unreliable if the narrow f bands of La lay near a band edge, which this calculation doesn't tell.", "Within 0.3 eV of their top, the valence bands have maxima at Γ (one valley) and at a point near k = (0.3, 0, 0.01) (4 valleys, 0.14 eV lower). Here k is in the reciprocal axes of the conventional cell. Valleys with a barrier of under 15 meV between them count as one.", "The highest power factor is sought among the dopings of 10¹⁷ to 10²¹ per cm³ that give the coefficient the carriers' own sign, and leave the Fermi level within 0.5 eV of the gap. At 900 K it is still rising at one of those limits."], "on_the_method": {"known_error": "In our only tests with gaps over 1 eV in r²SCAN, on three oxides and TiCoSb, whose gaps reach 2.2 eV, it fell short of all 14 measured coefficients, typically by a third."}}, "run_times": {"this_property": ["r²SCAN+SOC single point with band energies, 5 runs (5 atoms, 100 k-points): from 12 s (bands at 6 k-points) to 25 s (bands at 48 k-points) on 4 vCPUs (AMD EPYC), summing to 85 s.", "r²SCAN+SOC single point with band energies, 2 runs (5 atoms, 100 k-points): 10 s (bands at 115 k-points) and 12 s (bands at 147 k-points) on 16 vCPUs (AMD EPYC).", "Gaussian-process model of a hybrid's correction to the bands, 4 runs: 1 to 2 s each on 4 vCPUs (Intel Xeon), summing to 6 s.", "HSE06+SOC single point with band energies, 3 runs (5 atoms, 75 k-points, light settings): from 56 s (bands at 20 k-points) to 65 s (bands at 25 k-points) on 16 vCPUs (AMD EPYC), summing to 3.1 min.", "BoltzTraP2, band interpolation and Boltzmann transport (5 atoms, 4 bands, 339 irreducible k-points): 11 s on 4 vCPUs (Intel Xeon).", "BoltzTraP2, band interpolation and search for valleys (5 atoms, 4 bands, 339 irreducible k-points): 10 s on 4 vCPUs (Intel Xeon).", "Together these used 63 vCPU-minutes."]}}